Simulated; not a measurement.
{"formula": "NaTl2V3F12", "space_group": "R-3m", "property": "effective masses", "method": {"name": "r²SCAN+U without spin–orbit coupling or phonons, as the bare bands' conductivity masses, averaged over each edge's carriers at 300 K", "program": "The DFT code and BoltzTraP2 26.3.1"}, "notes": ["A carrier's mass is the harmonic mean over directions.", "The distance to the next band is the least at one k-point, among the states within 0.1 eV of the edge.", "A density-of-states mass is that of one band with both spins which would hold as many carriers.", "The moments are held in their order, which a real crystal may have lost at 300 K. Another order, even of nearly the same energy, can halve or double a heavy mass.", "These masses can depend strongly on the U, and with the same U two codes differed by a quarter in one of our tests. Real carriers in such a crystal may hop as small polarons, which are left out.", "Coordinates of k are in the reciprocal axes of the conventional cell.", "The remaining notes are on the crystal's structure and ground state.", "In our tests on five chlorides and bromides, the gap in r²SCAN with a U was up to 1.5 eV too narrow. We have tested no fluoride, whose gap may be several eV too narrow.", "r²SCAN+U can choose the wrong magnetic order, or give one to a crystal that really has none."], "caution": "Some of these results are doubtful; see the notes after them.", "structure": {"cell": {"a": 7.484, "c": 17.331}, "sites": [["Na", "3a", 0, 0, 0], ["Tl", "6c", 0, 0, 0.3694], ["V", "9d", 0.5, 0, 0.5], ["F", "18h", 0.1268, 0.8732, 0.1647], ["F", "18h", 0.1684, 0.8316, 0.9426]], "relaxed_in": "r²SCAN+U (U = 1 eV on V)", "starting_structure": "a calculated one from the Alexandria database"}, "values": {"electron_mass_mₑ": 5.2, "electron_masses_by_direction_mₑ": {"in the ab plane": 4.0, "along c": 13}, "electron_density_of_states_mass_mₑ": 3.1, "effective_density_of_conduction_states_at_300_K_per_cm3": 1.4e+20, "conduction_bottom_at": "zone-boundary point k = (0, 0, 1.5)", "distance_to_the_next_conduction_band_of_its_spin_eV": 0.31, "distance_to_the_conduction_bottom_of_the_other_spin_eV": 1.34, "hole_mass_mₑ": 6.2, "hole_masses_by_direction_mₑ": {"in the ab plane": 4.4, "along c": 35}, "hole_density_of_states_mass_mₑ": 4.6, "effective_density_of_valence_states_at_300_K_per_cm3": 2.5e+20, "valence_top_at": "zone-boundary point k = (0, 0, 1.5)", "distance_to_the_next_valence_band_of_its_spin_eV": 0.23, "distance_to_the_valence_top_of_the_other_spin_eV": 2.69}, "ground_state": {"method": "r²SCAN+U", "program": "dft", "energy_above_hull_meV_per_atom": 15, "magnetic_order": "ferromagnetic", "kind_of_order_is_decided_in_this_method": false}, "notes_on_the_results": {"notes": ["The gap of these bands, 1.21 eV, is well under HSE06's, 3.02, but HSE06 can overstate the gaps of such compounds, so either may be the nearer.", "The remaining notes are on the crystal's structure and ground state.", "The magnetic order is undecided, since the lowest states are too close to rank with confidence."], "on_the_method": {"known_error": "We have no test on magnets or on bands as narrow as its electrons' and holes', whose masses depend strongly on the functional and the U, and whose real carriers often hop as small polarons."}}, "run_times": {"this_property": ["r²SCAN+U single point with band energies, 5 runs (18 atoms, 196 k-points, spin-polarised): from 15 s (bands at 32 k-points) to 86 s (bands at 150 k-points) on 16 vCPUs (Intel Xeon), summing to 4.0 min.", "BoltzTraP2, band interpolation and Boltzmann transport (18 atoms, 8 bands, 162 irreducible k-points): 3 s on 4 vCPUs (AMD EPYC).", "Together these used 63 vCPU-minutes."]}}